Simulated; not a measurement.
{"formula": "SrGaH5", "space_group": "Pnma", "property": "surface energy and band edges", "of": {"face": "(0 0 1)", "termination": "H (out of GaH3), with GaH2 (out of GaH3) at 1.58 Å and 2 H at 2.27 Å beneath it as cut"}, "method": {"name": "r²SCAN on a slab, with HSE06 for the band edges that are marked so", "program": "dft", "known_error": "In our tests on ten faces, ionisation energies were on average 0.4 eV off in HSE06 and 0.8 in r²SCAN, and up to 1.1 and 1.7 too low (MgO), and seven faces' affinities 0.3 and 0.4 eV off on average, and up to 0.9 and 1.2; the surface energy is untested."}, "notes": ["The band edges are the crystal's own, and leave out the face's states in the gap.", "The cut isn't flat, but goes round some atoms.", "The cut breaks 14.9 Sr–H (2.39 to 2.67 Å) bonds per nm², for the two new faces together.", "The slab is bare and stoichiometric. A learned potential (PET-OMat) chose its cut and starting positions, from which r²SCAN relaxed it, with its middle held. A reconstruction may have been missed.", "The remaining notes are on the crystal's structure and ground state.", "The gap in r²SCAN is typically 20 to 30% too narrow, by our tests."], "structure": {"cell": {"a": 8.53, "b": 4.708, "c": 8.775}, "sites": [["Sr", "4c", 0.0065, 0.25, 0.1839], ["Ga", "4c", 0.1647, 0.25, 0.5835], ["H", "4c", 0.023, 0.25, 0.9118], ["H", "4c", 0.2159, 0.25, 0.41], ["H", "4c", 0.479, 0.25, 0.9028], ["H", "8d", 0.2253, 0.5235, 0.6691]], "relaxed_in": "r²SCAN", "starting_structure": "a calculated one from the Materials Project", "slab": {"atoms": 84, "thickness_A": 26.3, "surface_cell": {"a": 4.71, "b": 8.53, "gamma": 90.0}}}, "values": {"surface_energy_J_per_m2": 0.44, "ionisation_energy_eV": 6.35, "electron_affinity_eV": 2.44, "ionisation_energy_hse06_eV": 6.8, "electron_affinity_hse06_eV": 2.2, "gap_at_face_eV": 3.2, "filled_surface_states_above_valence_top_eV": 0.72, "tensile_surface_stress_averaged_over_directions_N_per_m": 0.6, "outer_atoms_move_out_from_slab_middle_A": {"H": 0.06}}, "ground_state": {"method": "r²SCAN", "program": "dft", "energy_above_hull_meV_per_atom": 24, "magnetic_order": "none"}, "notes_on_the_results": {"notes": ["Another cut of this face gives 0.4 J/m²."]}, "run_times": {"this_property": ["The learned potential PET-OMat, first guess at the structure, which DFT may not use (28 atoms): 12 s on 4 vCPUs (Intel Xeon).", "The learned potential PET-OMat, screening and relaxations of candidate slabs, 4 runs: from 3.5 min (at most 128 atoms, 1 face) to 18 min (at most 128 atoms, 13 faces) on 16 vCPUs, summing to 29 min.", "r²SCAN relaxation in a fixed cell, 6 runs (8 k-points, cell with vacuum): from 21 s (56 atoms, 5 steps) to 32 s (84 atoms, 3 steps) on 16 vCPUs (AMD EPYC), summing to 2.6 min.", "r²SCAN relaxation in a fixed cell (84 atoms, 8 k-points, cell with vacuum, 5 steps): 5 s on one H100 GPU.", "r²SCAN relaxation in a fixed cell (56 atoms, 8 k-points, cell with vacuum, 4 steps): 49 s on 4 vCPUs (AMD EPYC 9R45).", "r²SCAN single point, 9 runs (cell with vacuum): from 9 s (56 atoms, 10 k-points) to 23 s (84 atoms, 10 k-points) on 16 vCPUs (AMD EPYC), summing to 2.4 min.", "r²SCAN single point, 6 runs: from 8 s (28 atoms, 45 k-points) to 36 s (56 atoms, 6 k-points, cell with vacuum) on 4 vCPUs, summing to 1.8 min.", "r²SCAN single point with band energies, 4 runs (84 atoms, cell with vacuum): from 40 s to 59 s (both of those: 15 k-points, bands at 22 k-points) on 16 vCPUs, summing to 3.4 min.", "r²SCAN single point with band energies, 2 runs (28 atoms, bands at 1 k-point): 6 s (16 k-points) and 7 s (45 k-points) on 4 vCPUs.", "HSE06 single point with band energies (28 atoms, 16 k-points, bands at 2 k-points): 23 s on 16 vCPUs (AMD EPYC).", "HSE06 single point, 4 runs (56 atoms, cell with vacuum): from 25 s (3 k-points) to 1.9 min (6 k-points) on 16 vCPUs, summing to 3.4 min.", "Together these used 11 vCPU-hours and 5 s of an H100.", "These runs were for 4 cuts of its faces together."]}}